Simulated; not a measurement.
{"film": "amorphous In–Zn oxide (In:Zn = 1:1)", "defect": "one or two trapped holes", "series": "Trapped holes in amorphous In–Zn oxide (In:Zn = 1:1), from site to site", "method": "Plane-wave PAW DFT in our DFT code, at the one k-point (¼, ¼, ¼) and at the film's own fixed lattice. r²SCAN found the structures, with the middle of a smooth cutoff at 330 eV in the searches and then at 540 eV. HSE06, DD-PBE0 and HISS are single points at those structures, at 510 eV. DD-PBE0 has 1/ε∞ = 0.248 of exact exchange, by the film's calculated ε∞, and HISS is a double range-separated hybrid. An even number of electrons was relaxed without spin, and then tested for a lower magnetic state in r²SCAN, but not in the hybrids. \"HSE06, relaxed\" is no single point, but has each structure converged again in HSE06. At each charge DFT relaxed starting structures about the site. Where a first round of those gave a form of the wanted sort, with an even number of electrons, a learned potential proposed more. The lowest form of that sort was taken, which needn't be the lowest in the cell. Where hops were searched, it then settled, step by step, into any lower minimum that it reaches with its charge kept, either over less than 0.2 eV or, if that minimum is no hop away, by a way no higher than its lowest hop. The film wasn't annealed about it. No atom comes or goes, and charge 0 is the perfect film. At +2 two O are bonded, as a peroxide. The first starts lay within about 3.5 Å of the chosen O, and were followed wherever they relaxed to. At +1 one hole is trapped, within 4.2 Å of the chosen O, and may lie on other atoms. A single hole counts as trapped if two atoms have at least 0.45 of its spin in r²SCAN, by Hirshfeld's moments. r²SCAN tends to spread a hole, and to distort the film too little about it. It may find none where a hybrid would, and the hybrids' single points may bind one too weakly. That, or a missed form, would make the correlation energy U too low. So a hole was also relaxed in HSE06 directly, with the metals pushed back from one O near the defect, and the spin set there. It began from r²SCAN's lowest minimum, or from the form with no hole, and r²SCAN's starts may include its result. In \"HSE06, relaxed\", levels and comparisons between sites take the lower of the two forms, unless that hole went over 4.2 Å away. Where it's over 0.1 eV the lower, those comparisons leave out the other methods' values that involve this charge, as a film's means always do. They leave out those values in every method where HSE06's hole didn't stay at the defect, and r²SCAN's lies over 0.2 eV above one that spread or went elsewhere. A formation energy has the Fermi level at the same method's conduction edge and has Kumagai and Oba's correction for a charge's images. A level (q/q′) is the Fermi level at which those charges' lowest forms tie. Unless they say otherwise, levels are counted from the same method's conduction edge in the perfect cell, with its atoms at rest, so a positive one is in the band. The valence edge is that cell's highest filled level, and a level under it means that the holes would rather be in the band. Two charges' forms may lie at different places, and what is calculated from both then includes the energy of that move. The edges are from a 2×2×2 mesh through Γ. Electrons that spread over more than a quarter of the atoms are the band's, and give no value. Atoms' charges and spins, lengths and harmonic wavenumbers are r²SCAN's, the last with all but the defect's own atoms held. A free energy adds the ideal gases, those atoms' modes and an O₂'s spin states, less the chosen O's three modes for each O of the film that those atoms include or replace, and no other change in the film's vibrations or edges. To see whether the glass itself had relaxed, each of r²SCAN's forms was undone and relaxed, which can miss a gain. A form one hop away wasn't, and may include one. It's the end of a hop that was recorded, and others may end lower. In, Ga and Zn count as bonded to O, F or N within 2.65, 2.35 and 2.5 Å, and to Cl within 0.35 more. Two anions are bonded within 2.1 Å, or 2.3 with Cl. A metal's count of O leaves out an added O₂. Its bond to O is broken or made if it passes that length by 0.15 Å on both sides. Coordinates are in Å from the middle of the defect's anions, or from the O that has most of a lone hole, as are a form's distances to the chosen site and to other forms. The film's change leaves out any atom that is added or taken out, with its bonds.", "film's_making": "The film is modelled by 7 cubic, periodic and stoichiometric cells of 162 atoms, with no surface and no hydrogen of their own. A learned potential cooled each from a melt, at 10 K/ps from 1,900 to 700 K, at no pressure. 5 more of this film's cells were dropped for beginning to crystallise. r²SCAN relaxed the cells to zero pressure, though a cube keeps a shear stress of about 1 GPa, and aged them: it put a vacancy (neutral, and +2) or a proton at each O, or a hydride beside each metal atom, relaxed, undid that and relaxed again, and kept any form that was over 0.04 eV lower with no O–O or metal–metal bond. A wider search can still find lower ones. A sputtered or ALD film isn't made so, and its structure may differ.", "known_errors": "At 30 sites of ten such defects in three compositions, r²SCAN's search was repeated with up to twice the starts and other random shakes. Of their 55 forms, 51 kept their energy within 0.05 eV. The other four differed by 0.3 to 0.5 eV (20 to 35% of r²SCAN's mean gap), two each way, so a search can miss a lower form. In cells four times as large, relaxed again in r²SCAN at the lower cutoff and with no new search, 55 formation energies moved by 0.13 eV, and 39 levels by 0.12 (root mean squares; both about 9% of that gap). Those of charged added O, of two holes and of two trapped electrons moved by up to 0.5. One lone hole spread further there. At the same structures, 16 r²SCAN levels differed in VASP by 0.04 eV, and 47 formation energies by 0.08 (root mean squares; 3 and 6% of that gap). From each method's conduction edge, 27 two-electron levels of added O, and of N, F or Cl in an O's place, lay on average 0.60 eV higher in r²SCAN than in the RPA with G₀W₀'s edge, and 0.42 higher in HSE06 (20 and 14% of G₀W₀'s gap). DD-PBE0's and HISS's differed from the RPA's by 2 and 4% of it (root mean squares).", "lab_check": "No energy or level of this defect in an amorphous film was compared with a measurement, so those and their trends with composition are unchecked. We found no sound measured energy of a peroxide of In, Ga or Zn. In crystals, the enthalpies of making Li₂O₂, SrO₂ and BaO₂ from their metals' oxides and O₂ were compared with measured ones, at 298 K and with r²SCAN's harmonic modes. HSE06's were too high by 0.29 eV for each added O (a root mean square; 49% of their size), which misses our bar of 0.2 eV, DD-PBE0's by 49%, HISS's by 41% and r²SCAN's by 27%. HSE06's changes between metals were off by 17% of the measured changes, within our bar of 50%. In crystalline β-Ga₂O₃ a spin resonance is put down to a hole that traps itself on one O, though that is disputed. r²SCAN's search found none there, which is a miss. HSE06's direct relaxation was added after that, and so doesn't count, but traps one, with its level 0.14 eV (3% of the gap) over the valence edge. HSE06's gap of amorphous InGaZnO₄ is 21% under measured ones, and DD-PBE0's and HISS's are 8 to 9% over.", "cell": {"atoms": "In36 Zn36 O90", "side_Å": 12.68, "film's_density_g/cm³": 6.32}, "site": "cell 3, site 114, an O that was chosen for having the largest share of its cell's highest filled level in r²SCAN", "that_O_in_the_perfect_film": {"its_metals_(and_how_many_O_each_has)": "Zn at 1.95 Å (4 O), Zn at 1.97 Å (5 O), Zn at 2.16 Å (5 O), In at 2.17 Å (6 O)", "Bader_charge_e": -1.28, "electron's_potential_energy_over_the_mean_at_O_eV": 0.6, "atoms_within_3.5_Å_of_it_xyz": "O 0.00 0.00 0.00; Zn 0.21 -1.53 1.18; Zn -1.35 -0.61 -1.31; Zn -1.59 1.01 1.05; In 1.84 -0.41 -1.09; O -0.20 2.39 1.03; Zn 1.51 1.51 1.58; O 0.35 -1.25 -2.41; O 1.59 -0.54 2.25; O 1.26 -2.55 -0.25; Zn 0.12 2.78 -0.87; O 1.66 1.77 -1.63; O -2.93 0.27 -0.19; O -1.69 -2.48 -1.03; O -1.35 0.23 2.89; O -1.29 -2.48 1.95"}, "cell's_gap_eV": {"r²SCAN": 0.83, "HSE06": 1.87, "DD-PBE0": 2.53, "HISS": 2.76, "HSE06, relaxed": 1.94}, "calculated_static_permittivity_in_the_correction": 14.6, "charges": [{"charge": "+2", "starting_structures": "45, of which 4 shared their charge with a band, or had no bond to hold it", "it_is": "a peroxide ion", "bonds": ["O–O at 1.499 Å"], "its_anions": [{"atom": "O", "its_metals_(and_how_many_O_each_has)": "Zn at 2.10 Å (5 O), In at 2.16 Å (5 O), In at 2.30 Å (5 O)", "Bader_charge_e": -0.74}, {"atom": "O", "its_metals_(and_how_many_O_each_has)": "Zn at 2.03 Å (4 O), Zn at 2.07 Å (4 O)", "Bader_charge_e": -0.69}], "from_the_chosen_site_Å": 4.04, "film's_change": {"furthest_move": "O by 1.00 Å", "move_over_0.5_Å": "1 O", "bonds_broken": "3 Zn–O"}, "atoms_within_3.5_Å_xyz": "O 0.23 0.24 0.67; O -0.23 -0.24 -0.67; In 2.35 -0.46 0.12; Zn -1.50 -1.81 -0.51; Zn -0.48 1.39 -1.94; Zn 0.60 2.30 0.57; In -0.83 -0.31 2.47; O 2.31 1.58 -0.42; O -2.31 -1.20 1.17; O 1.63 -2.42 0.25; O -0.30 3.06 -1.01; O 1.00 1.06 -3.13; Zn 0.91 -2.94 -1.60", "its_own_atoms'_wavenumbers_cm⁻¹": [836, 508, 420, 294, 247, 205], "formation_energy_eV": {"r²SCAN": 1.59, "HSE06": 1.82, "DD-PBE0": 2.41, "HISS": 2.56, "HSE06, relaxed": 1.86}, "of_which_the_images'_correction_in_r²SCAN_eV": 0.41}, {"charge": "+1", "starting_structures": "12, of which 11 spread the hole over many atoms and 1 trapped their charge on other atoms", "no_form_in_r²SCAN": "r²SCAN found none here.", "the_hole_as_it_relaxed_in_HSE06_directly,_with_that_method's_lengths_and_spins": {"atoms_with_at_least_0.1_of_the_hole's_spin": [{"atom": "O", "its_metals_(and_how_many_O_each_has)": "Zn at 2.02 Å (5 O), Zn at 2.02 Å (4 O), In at 2.27 Å (6 O), Zn at 2.36 Å (5 O)", "spin": 0.67}, {"atom": "O", "its_metals_(and_how_many_O_each_has)": "Zn at 1.94 Å (4 O), Zn at 1.98 Å (5 O), Zn at 1.99 Å (4 O), Zn at 2.01 Å (4 O)", "spin": 0.13, "from_the_first_Å": 2.45}], "from_the_chosen_site_Å": 0.06, "from_the_other_charges'_forms_Å": {"+2": 4.0}, "film's_change": {"furthest_move": "O by 0.20 Å"}, "formation_energy_eV": {"HSE06, relaxed": 1.47}}}], "levels_from_the_conduction_edge_eV": {"(+2/0)": {"r²SCAN": -0.8, "HSE06": -0.91, "DD-PBE0": -1.2, "HISS": -1.28, "HSE06, relaxed": -0.93}, "(+2/+1)": {"HSE06, relaxed": -0.39}, "(+1/0)": {"HSE06, relaxed": -1.47}}, "those_levels_over_the_valence_edge_eV": {"(+2/0)": {"r²SCAN": 0.04, "HSE06": 0.96, "DD-PBE0": 1.33, "HISS": 1.48, "HSE06, relaxed": 1.01}, "(+2/+1)": {"HSE06, relaxed": 1.55}, "(+1/0)": {"HSE06, relaxed": 0.47}}, "correlation_energy_U,_the_second_electron's_level_less_the_first's_eV": {"HSE06, relaxed": -1.08}, "note_on_the_runs": "A run of rough relaxations has up to four, with the time of all and the steps of the longest.", "run_times": ["rough r²SCAN relaxations of a search, in our DFT code, 25 runs (162 atoms): 103 to 1,058 s each on 4 vCPUs (AMD EPYC, Intel Xeon).", "relaxations with a learned potential, and not DFT (162 atoms): 5 s on one shared H100.", "r²SCAN relaxation and single point, in our DFT code, 3 runs (162 atoms): 272 to 476 s each on 8 vCPUs (AMD EPYC, AMD EPYC 9755).", "single points in HSE06, DD-PBE0, HISS, with the search for lower states, in our DFT code (162 atoms): 36 s on one H100.", "HSE06 relaxation and single point, in our DFT code, 2 runs (162 atoms): 22 to 45 s each on one H100.", "r²SCAN force constants by finite differences, in our DFT code, 2 runs (162 atoms): 390 to 596 s each on 8 vCPUs (AMD EPYC 9755).", "rough r²SCAN relaxations of a search, in our DFT code (162 atoms): 57 s on 8 vCPUs (AMD EPYC).", "single points in HSE06, DD-PBE0, HISS, with the search for lower states, in our DFT code (162 atoms): 51 s on one H200.", "HSE06 relaxation and single point, in our DFT code (162 atoms): 19 s on one H200.", "single points in r²SCAN, HSE06, DD-PBE0, HISS, with the search for lower states, in our DFT code (162 atoms): 109 s on one H200.", "single points in HSE06, with the search for lower states, in our DFT code (162 atoms): 41 s on one H200."]}